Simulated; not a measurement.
{"formula": "Cu6RhF12", "space_group": "R-3", "property": "magnetic ground state among collinear orders", "method": {"name": "r²SCAN", "program": "dft", "known_error": "On oxides and halides that come out as metals without a U in our tests, it told rightly whether a magnet has a net moment or is an antiferromagnet in 25 of 44, and gave moments to 32 of 38 that have no magnetic order. Its competing phases and elements may have used any of our builds. Put on one zero, their energies agreed within 0.13 meV per atom in nine of ten, but about one magnetic run in fifty ended in another state."}, "notes": ["The moments are spins alone, and a site's is that within a sphere whose radius is about 0.4 of its atom's shortest bond.", "A label such as F2 counts that element's sites, in the structure's order.", "Without a U, r²SCAN can turn an insulating oxide or halide with moments into a metal.", "r²SCAN can give a metal moments that are too large, or that the real one lacks, and can choose the wrong order."], "caution": "Some of these results are doubtful; see the notes after them.", "values": {"magnetic_order": "ferromagnetic", "kind_of_order_is_decided_in_this_method": true, "net_moment_μB_per_formula_unit": 3.0, "magnetisation_T": 0.16, "site_moments_μB": {"Cu": 0.43, "Rh": -0.05, "F2": 0.06}, "spin_polarisation_at_fermi_level_percent": -100, "whole_band_gap_of_the_insulating_spin_eV": 2.19, "list_of_orders": [{"order": "parallel spins", "energy_meV_per_magnetic_atom": 0}, {"order": "spins opposed in none of the Cu–Cu pairs at 3.08 Å, all at 3.45 Å and none at 3.78 Å", "energy_meV_per_magnetic_atom": 11.3}, {"order": "spins opposed in 1/3 of the Cu–Cu pairs at 3.08 Å, 1/6 at 3.45 Å and 1/3 at 3.78 Å", "energy_meV_per_magnetic_atom": 12.0}, {"order": "spins opposed in all of the Cu–Cu pairs at 3.08 Å, 1/3 at 3.45 Å and 2/3 at 3.78 Å", "energy_meV_per_magnetic_atom": 18.9}]}, "structure": {"cell": {"a": 9.145, "c": 9.24}, "sites": [["Cu", "18f", 0.0269, 0.2512, 0.6561], ["Rh", "3a", 0, 0, 0], ["F", "18f", 0.006, 0.8203, 0.1189], ["F", "18f", 0.0092, 0.2042, 0.3737]], "relaxed_in": "r²SCAN", "starting_structure": "a calculated one from the Alexandria database"}, "ground_state": {"method": "r²SCAN", "program": "dft", "energy_above_hull_meV_per_atom": 117}, "notes_on_the_results": {"notes": ["By their coarse meshes of k-points, the list's energies can be several meV off.", "The polarisation is averaged over about 0.1 eV, and is negative since it favours the minority spin.", "This is the lowest state found from 14 collinear starts. The list's distances and energies, per Cu, are from rougher runs with fewer k-points, on the structure relaxed from parallel spins. With the two compared states relaxed and with the full k-points, the best other state lies 9.9 meV per Cu higher. The list leaves out further states, from +21 up.", "It is a half-metal, with its gap in the majority spin."]}}